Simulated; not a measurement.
{"formula": "Ta6RuGa", "space_group": "Pm-3", "property": "orbital make-up of the electronic states", "method": {"name": "r²SCAN, with Löwdin's projections of the states", "program": "our DFT code", "known_error": "In our tests on 61 crystals, our DFT code and VASP agreed within 0.05 eV on a centre and 1 point on a share nine times in ten, but another choice of orbitals often changes a share by 10 to 60% of itself, and typically moves a centre by 0.1 eV, or by 0.3 for an early metal's d and 0.7 for a metal's p."}, "notes": ["Our DFT code projects the states on free atoms' orbitals, made orthogonal by Löwdin's method, and our own script averages over energy, so counts and shares are approximate.", "A shell's centre is the mean energy of the middle 80% of its filled states, over all its element's atoms, and its marks are the means around their 10% and 90% points. Its count includes its share of the bonds, so a formally empty shell has one too.", "Energies are from the Fermi level, and states are counted down to −12 eV, or −17 for Ta 5d, Ga 4s and Ga 4p. A shell may have gaps between its marks, so its centre is a mean and needn't be a level. Weight in a distant band can pull a mark far out, and the centre too.", "Densities of states are of both spins, and are converged to about 5%, except beside narrow peaks and in dips. Those at the Fermi level are averaged over about 0.1 eV, so beside a steep edge they take in its tail.", "The rest of the states lies in shells that aren't named, such as most elements' outer s, or in no orbital, as between the atoms. Most metals' empty p shells aren't projected on, so their neighbours' counts and shares take in part of that weight.", "These states are calculated without spin–orbit coupling, which would split Ta 5d."], "values": {"filled_shells": {"Ta 5d": {"electrons_per_atom": 4.0, "centre_eV": -2.3, "lower_mark_eV": -4.6, "upper_mark_eV": -0.7}, "Ru 4d": {"electrons_per_atom": 7.2, "centre_eV": -2.81, "lower_mark_eV": -4.4, "upper_mark_eV": -1.2}, "Ga 4s": {"electrons_per_atom": 1.1, "centre_eV": -7.61, "lower_mark_eV": -8.8, "upper_mark_eV": -3.7}, "Ga 4p": {"electrons_per_atom": 2.5, "centre_eV": -3.43, "lower_mark_eV": -5.8, "upper_mark_eV": -1.4}}, "states_at_the_fermi_level_per_eV_per_atom": 0.58, "mean_states_per_eV_per_atom_in_ranges_from_the_fermi_level": {"−1.5 to 0 eV": 0.89, "−0.3 to 0 eV": 0.52, "0 to 0.3 eV": 0.67, "0 to 1.5 eV": 0.74}, "shares_at_the_fermi_level_percent": {"Ta 5d": 79, "Ru 4d": 5, "Ga 4p": 3, "Ga 4s": 1, "the rest": 13}, "states_at_the_fermi_level_per_eV_per_atom_of_its_element": {"Ta 5d": 0.61, "Ru 4d": 0.22, "Ga 4s": 0.03, "Ga 4p": 0.13}}, "structure": {"cell": {"a": 5.144}, "sites": [["Ta", "6f", 0.2467, 0, 0.5], ["Ru", "1a", 0, 0, 0], ["Ga", "1b", 0.5, 0.5, 0.5]], "relaxed_in": "r²SCAN", "starting_structure": "a calculated one from the Alexandria database"}, "ground_state": {"method": "r²SCAN", "program": "our DFT code", "energy_above_hull_meV_per_atom": 43, "magnetic_order": "none"}, "notes_on_the_results": {"notes": ["Within 1.5 eV of the Fermi level the density of states, per eV and atom and averaged over about 0.1 eV, is highest (1.40) at −1.00 eV. Within 1.5 eV of the Fermi level it is lowest (0.31) at the upper end of that range."]}, "run_times": {"this_property": ["Our DFT code, r²SCAN single point with density of states (8 atoms, 7×7×7 k-mesh, 13×13×13 k-mesh for the density of states): 34 s on 4 vCPUs (Intel Xeon)."]}}